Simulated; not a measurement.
{"formula": "Ag2GaBO4", "space_group": "I-4", "property": "point defect", "of": {"defect": "Ho on Ag's site", "site": ["Ag", "2a", 0, 0, 0]}, "method": {"name": "HSE06 supercell at one k-point, with the atoms held where r²SCAN left them after a search in PBEsol, and corrected for its size, with the 4f electrons of Ho held in the core, as many as Ho³⁺ has", "program": "VASP 6.6.1, with our DFT code for the band gap and the permittivities, and pydefect 0.10.1 for the correction", "known_error": "This sort of defect wasn't checked systematically, but donors' levels deeper than 0.1 eV were 0.3 eV from measured ones on average, and anion vacancies' 0.5 eV; any level at which the 4f shell of Ho gains or loses an electron is missing, and so is any charge that needs one."}, "notes": ["Only the nearest neighbours are listed, so longer bonds may be left out.", "A shallow level's depth isn't the hybrid's own, since the model takes its mass and permittivity from the study in r²SCAN.", "The remaining notes are on the crystal's structure and ground state.", "r²SCAN puts Cu's and Ag's filled d levels too high, so such a compound's gap is typically 0.8 to 1.5 eV too narrow, and can close."], "caution": "Some of these results are doubtful; see the notes after them.", "structure": {"cell": {"a": 4.894, "c": 7.507}, "sites": [["Ag", "2a", 0, 0, 0], ["Ag", "2c", 0, 0.5, 0.25], ["Ga", "2b", 0, 0, 0.5], ["B", "2d", 0, 0.5, 0.75], ["O", "8g", 0.1277, 0.2842, 0.6385]], "relaxed_in": "r²SCAN", "starting_structure": "a calculated one from the Alexandria database"}, "values": {"host_band_gap_eV": 2.07, "stable_charges": [2, 1, 0], "further_charges_may_be_stable": true, "transition_levels": [{"charges": "+2/+1", "above_valence_band_eV": 1.93, "below_conduction_band_eV": 0.14, "kind": "shallow donor"}, {"charges": "+1/0", "above_valence_band_eV": 2.04, "below_conduction_band_eV": 0.04, "kind": "shallow donor"}]}, "ground_state": {"method": "r²SCAN", "program": "our DFT code", "energy_above_hull_meV_per_atom": 77, "magnetic_order": "none"}, "notes_on_the_results": {"notes": ["Charges from +2 to 0 were calculated, in a supercell of 64 atoms whose images lie 9.8 Å apart. There, at one mean-value k-point, away from Γ, VASP relaxed eight defect structures with PBEsol, and then, with r²SCAN, the best at each charge that the defect held. A relaxation stops, often at its first step in the second functional, once it is predicted to gain under 4 meV more in the first or 8 meV in the second, and that gain is counted. One that runs out of steps may have up to 50 meV left. The size correction (after Kumagai and Oba) uses a static permittivity of 10.7 to 11.7 by axis. Of two sites it is on the one that is lowest at a charge of +2, by 0.73 eV in PBEsol. Its other charges were started only there, and on another site its levels may differ.", "VASP then ran HSE06 on two of the defect's structures and on the perfect cell, with the atoms held. Those are the states that were stable in r²SCAN or might become so, and the hybrid hasn't tested any other charge. The valence-band top is the perfect cell's highest level, moved by r²SCAN's step from its k-point to the true top, and the gap of 2.1 eV is HSE06's by our DFT code.", "As the Fermi level rises through the gap, the defect's charge goes from +2 to +1, then 0. (+2/+1) is shallow: no deeper state of its electron was found, and a hydrogen-like model with a calculated band mass of 0.32 free-electron masses binds it by roughly 0.14 eV. (+1/0) is shallow: no deeper state of its electron was found, and a hydrogen-like model with a calculated band mass of 0.32 free-electron masses binds it by roughly 0.036 eV. No negative state was found to be stable in the gap.", "Counting from the valence-band top, the study from r²SCAN's energies, in the same gap, has (+2/+1) shallow, about 0.14 eV from the conduction-band bottom by a hydrogen-like model; (+1/0) shallow, about 0.036 eV from the conduction-band bottom by a hydrogen-like model.", "At a charge of +2, it has 8 O at 2.25 to 2.73 Å, where Ag had 4 O at 2.35 Å.", "In HSE06 some of the charge is in a band at a charge of +1, so that state is left out.", "The 4f electrons of Ho are held in the core, so any band edge, level or trapping that they would bring is left out. No run was made at a negative charge, since the search stops where PBEsol shows no level of the defect's own for more electrons, so such a state isn't ruled out.", "These further numbers aren't settled. A state at a charge of +1 isn't counted, since some of the charge is in a band. If it is counted, then by HSE06's own states, at +2 and +1, (+2/+1) lies 0.36 eV inside the conduction band. The energy of so spread an electron depends on the cell. At its one k-point, the perfect crystal's lowest empty level lies 0.88 eV above the conduction-band bottom, and the electron gains up to 0.18 eV by exchange with itself."]}, "run_times": {"this_property": ["Our DFT code, r²SCAN single point (8 atoms, 5×5×5 k-mesh): 5 s on 4 vCPUs (Intel Xeon 6975P-C).", "Our DFT code, HSE06 single point with band energies (8 atoms, 6×6×6 k-mesh, bands at 2 k-points): 30 s on 16 vCPUs (AMD EPYC).", "Our DFT code, r²SCAN single point with band energies (8 atoms, 6×6×6 k-mesh, bands at 4 k-points): 11 s on 4 vCPUs (Intel Xeon Platinum 8175M).", "Our DFT code, r²SCAN DFPT Γ-point phonons, permittivity and Born charges with their ground state (8 atoms, 245 k-points, further k-points of its own for the field's response): 1.9 min on 4 vCPUs (Intel Xeon 6975P-C).", "pydefect, finite-size charge corrections, 8 runs: 2 s each on 4 vCPUs (AMD EPYC), summing to 16 s.", "Its runs, timed or not, include those on the perfect crystal, and the semilocal search for the defect's structures."]}}